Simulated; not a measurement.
{"formula": "Sr5Ca3Si4", "space_group": "Pm", "property": "infrared spectrum", "method": {"name": "r²SCAN, from the harmonic vibrations at Γ and the Born charges", "program": "dft", "known_error": "In our tests of r²SCAN on 200 measured infrared and Raman lines of 41 crystals, half of the frequencies were within 1.6% and nine in ten within 7%, soft ones worst, but no intensity was compared with a measurement."}, "notes": ["By symmetry, the optical modes are 22A′ + 11A″, seen in both Raman and infrared spectra.", "Only a few kinds of bond are examined in naming a mode's motion, so it may also stretch others.", "The lines are at their harmonic, transverse frequencies. Stability away from Γ wasn't calculated. Intensities are areas, averaged over directions and for a mole of the formula as it's written. A relative one has the largest as 100. Brackets give the direction of the field that is absorbed. Only the main shares of the kinetic energy are given."], "values": {"infrared_active_lines": 33, "strongest_line_cm-1": 200, "its_intensity_km_per_mol": 1211, "total_intensity_km_per_mol": 7854, "highest_polar_longitudinal_frequency_cm-1": 271, "lines": [{"frequency_cm-1": 69, "symmetry": "A′ (⊥ b)", "relative_intensity": 3, "raman_active": true, "kinetic_energy": "Sr 93%"}, {"frequency_cm-1": 73, "symmetry": "A″ (∥ b)", "relative_intensity": 0, "raman_active": true, "kinetic_energy": "Sr 95%"}, {"frequency_cm-1": 76, "symmetry": "A′ (⊥ b)", "relative_intensity": 0, "raman_active": true, "kinetic_energy": "Sr 95%"}, {"frequency_cm-1": 76, "symmetry": "A″ (∥ b)", "relative_intensity": 0, "raman_active": true, "kinetic_energy": "Sr 90%"}, {"frequency_cm-1": 78, "symmetry": "A′ (⊥ b)", "relative_intensity": 5, "raman_active": true, "kinetic_energy": "Sr 77%, Ca 17%"}, {"frequency_cm-1": 88, "symmetry": "A′ (⊥ b)", "relative_intensity": 0, "raman_active": true, "kinetic_energy": "Sr 88%"}, {"frequency_cm-1": 89, "symmetry": "A″ (∥ b)", "relative_intensity": 0, "raman_active": true, "kinetic_energy": "Sr 98%"}, {"frequency_cm-1": 90, "symmetry": "A′ (⊥ b)", "relative_intensity": 1, "raman_active": true, "kinetic_energy": "Sr 82%, Ca 16%"}, {"frequency_cm-1": 104, "symmetry": "A″ (∥ b)", "relative_intensity": 5, "raman_active": true, "kinetic_energy": "Sr 72%, Si 17%"}, {"frequency_cm-1": 109, "symmetry": "A′ (⊥ b)", "relative_intensity": 5, "raman_active": true, "kinetic_energy": "Sr 79%"}, {"frequency_cm-1": 115, "symmetry": "A″ (∥ b)", "relative_intensity": 51, "raman_active": true, "kinetic_energy": "Si 37%, Sr 32%, Ca 31%", "motion": "stretches Sr–Si"}, {"frequency_cm-1": 116, "symmetry": "A′ (⊥ b)", "relative_intensity": 14, "raman_active": true, "kinetic_energy": "Sr 74%, Ca 17%"}, {"frequency_cm-1": 117, "symmetry": "A′ (⊥ b)", "relative_intensity": 4, "raman_active": true, "kinetic_energy": "Sr 77%"}, {"frequency_cm-1": 135, "symmetry": "A′ (⊥ b)", "relative_intensity": 21, "raman_active": true, "kinetic_energy": "Ca 39%, Sr 36%, Si 25%"}, {"frequency_cm-1": 136, "symmetry": "A″ (∥ b)", "relative_intensity": 10, "raman_active": true, "kinetic_energy": "Si 46%, Ca 43%"}, {"frequency_cm-1": 143, "symmetry": "A′ (⊥ b)", "relative_intensity": 21, "raman_active": true, "kinetic_energy": "Sr 54%, Ca 32%"}, {"frequency_cm-1": 156, "symmetry": "A″ (∥ b)", "relative_intensity": 2, "raman_active": true, "kinetic_energy": "Si 54%, Ca 33%"}, {"frequency_cm-1": 160, "symmetry": "A′ (⊥ b)", "relative_intensity": 0, "raman_active": true, "kinetic_energy": "Ca 55%, Sr 28%, Si 16%"}, {"frequency_cm-1": 164, "symmetry": "A′ (⊥ b)", "relative_intensity": 27, "raman_active": true, "kinetic_energy": "Si 38%, Ca 32%, Sr 31%"}, {"frequency_cm-1": 170, "symmetry": "A′ (⊥ b)", "relative_intensity": 0, "raman_active": true, "kinetic_energy": "Ca 70%, Si 17%"}, {"frequency_cm-1": 180, "symmetry": "A′ (⊥ b)", "relative_intensity": 47, "raman_active": true, "kinetic_energy": "Ca 57%, Si 37%"}, {"frequency_cm-1": 184, "symmetry": "A′ (⊥ b)", "relative_intensity": 25, "raman_active": true, "kinetic_energy": "Ca 64%, Si 23%", "motion": "stretches Ca–Si and Sr–Si"}, {"frequency_cm-1": 190, "symmetry": "A′ (⊥ b)", "relative_intensity": 23, "raman_active": true, "kinetic_energy": "Si 81%, Ca 15%", "motion": "stretches Sr–Si"}, {"frequency_cm-1": 200, "symmetry": "A′ (⊥ b)", "relative_intensity": 100, "raman_active": true, "kinetic_energy": "Si 63%, Ca 35%", "motion": "stretches Sr–Si and Ca–Si"}, {"frequency_cm-1": 201, "symmetry": "A″ (∥ b)", "relative_intensity": 39, "raman_active": true, "kinetic_energy": "Ca 51%, Si 48%", "motion": "stretches Ca–Si and Sr–Si"}, {"frequency_cm-1": 207, "symmetry": "A″ (∥ b)", "relative_intensity": 37, "raman_active": true, "kinetic_energy": "Si 80%, Sr 20%", "motion": "stretches Sr–Si"}, {"frequency_cm-1": 213, "symmetry": "A′ (⊥ b)", "relative_intensity": 16, "raman_active": true, "kinetic_energy": "Si 88%", "motion": "stretches Sr–Si"}, {"frequency_cm-1": 215, "symmetry": "A″ (∥ b)", "relative_intensity": 48, "raman_active": true, "kinetic_energy": "Ca 52%, Si 48%", "motion": "stretches Ca–Si"}, {"frequency_cm-1": 217, "symmetry": "A′ (⊥ b)", "relative_intensity": 58, "raman_active": true, "kinetic_energy": "Si 69%, Ca 29%", "motion": "stretches Ca–Si and Sr–Si"}, {"frequency_cm-1": 228, "symmetry": "A′ (⊥ b)", "relative_intensity": 28, "raman_active": true, "kinetic_energy": "Si 74%, Ca 19%", "motion": "stretches Ca–Si and Sr–Si"}, {"frequency_cm-1": 230, "symmetry": "A″ (∥ b)", "relative_intensity": 32, "raman_active": true, "kinetic_energy": "Ca 53%, Si 46%", "motion": "stretches Ca–Si"}, {"frequency_cm-1": 239, "symmetry": "A′ (⊥ b)", "relative_intensity": 20, "raman_active": true, "kinetic_energy": "Si 85%", "motion": "stretches Ca–Si and Sr–Si"}, {"frequency_cm-1": 247, "symmetry": "A′ (⊥ b)", "relative_intensity": 5, "raman_active": true, "kinetic_energy": "Si 90%", "motion": "stretches Sr–Si"}]}, "structure": {"cell": {"a": 8.112, "b": 4.983, "c": 9.218, "beta": 90.7}, "sites": [["Sr", "1a", 0, 0, 0], ["Sr", "1a", 0.1273, 0, 0.3999], ["Sr", "1a", 0.4943, 0, 0.1363], ["Sr", "1b", 0.4601, 0.5, 0.4981], ["Sr", "1b", 0.9493, 0.5, 0.649], ["Ca", "1a", 0.62, 0, 0.7482], ["Ca", "1b", 0.329, 0.5, 0.894], ["Ca", "1b", 0.8246, 0.5, 0.244], ["Si", "1a", 0.2434, 0, 0.7261], ["Si", "1a", 0.7327, 0, 0.4264], ["Si", "1b", 0.2084, 0.5, 0.2074], ["Si", "1b", 0.7077, 0.5, 0.9245]], "relaxed_in": "r²SCAN", "starting_structure": "a calculated one from the Materials Project"}, "ground_state": {"method": "r²SCAN", "program": "dft", "energy_above_hull_meV_per_atom": 4, "magnetic_order": "none"}, "notes_on_the_results": {"notes": ["The Born charges, as means over directions and each element's atoms, are 2.10 for Sr, 1.74 for Ca and −3.93 for Si. A line's dipole needn't follow from the mean Born charges, since their principal values run from 1.49 to 2.43 for Sr.", "The remaining notes are on the crystal's structure and ground state.", "At its size, the gap in r²SCAN is typically 20 to 40% too narrow, by our tests, and can be under half the real one."]}, "run_times": {"this_property": ["r²SCAN DFPT Γ-point phonons, permittivity and Born charges with their ground state (12 atoms, 96 k-points, further k-points of its own for the field's response): 10 s on one H100 GPU."]}}